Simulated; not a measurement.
{"formula": "LaYbSe3", "space_group": "Cmcm", "property": "Bader charges", "method": {"name": "r²SCAN+rVV10, with Bader's analysis of the density", "program": "our DFT code", "known_error": "In our tests on over 100 crystals, our DFT code's and VASP's mean charges of an element differed by 0.01 e in the median, and by about 0.3 e at most, in perchlorates, where our DFT code's match a calculation with all the electrons."}, "notes": ["A Bader charge is not an oxidation state: in a salt it's usually smaller, and in an alloy it also counts how the atoms share the space.", "Our own script averages the atoms' charges, and gives any maximum of the density on a bond between two like atoms of a non-metal or metalloid to those atoms.", "Electrons between the atoms, as in an electride, count as an atom's unless the density has a maximum there.", "The values leave out spin–orbit coupling.", "The remaining notes are on the crystal's structure and ground state.", "r²SCAN binds trivalent Yb too weakly, by about 0.6 eV for each Yb atom beyond its usual error, and divalent YbCl₂ by 0.4, in our tests against measurement. It also puts Yb's filled 4f levels too high, which narrows the gap of a compound of divalent Yb or closes it.", "r²SCAN+rVV10 can give a metal moments that are too large, or that the real one lacks, and can choose the wrong order."], "caution": "The crystal's structure or ground state is in some doubt; see the notes after the results.", "values": {"mean_charges_e": {"La": 1.85, "Yb": 1.75, "Se": -1.2}, "mean_basin_volumes_Å3": {"La": 21.7, "Yb": 15.1, "Se": 32.3}}, "structure": {"cell": {"a": 4.095, "b": 13.018, "c": 10.036}, "sites": [["La", "4c", 0, 0.2524, 0.25], ["Yb", "4a", 0, 0, 0], ["Se", "4c", 0, 0.9178, 0.25], ["Se", "8f", 0, 0.3562, 0.5634]], "relaxed_in": "r²SCAN+rVV10", "starting_structure": "a measured one from the Crystallography Open Database"}, "ground_state": {"method": "r²SCAN+rVV10", "program": "our DFT code", "energy_above_hull_meV_per_atom": 34, "magnetic_order": "antiferromagnetic"}, "notes_on_the_results": {"notes": ["The remaining notes are on the crystal's structure and ground state.", "Learned potentials relaxed some other structures of this formula and put them higher, and DFT didn't calculate them, so one may still be lower.", "With an open 4f shell on Yb, the crystal may really have a gap: in our tests r²SCAN left none in NaYbS₂, to which HSE06 gave 2.2 eV.", "Spin–orbit coupling takes the ground state's density of states at the Fermi level from 0.30 to 0.41 per eV per atom."]}, "run_times": {"this_property": ["Our DFT code, r²SCAN+rVV10 single point with Bader charges, with its SCF unconverged (20 atoms, 200 k-points, spin-polarised): 7.9 min on 16 vCPUs (AMD EPYC).", "Our DFT code, r²SCAN+rVV10 single point with Bader charges (20 atoms, 200 k-points, spin-polarised): 20 min on 32 vCPUs (AMD EPYC).", "Together these used 13 vCPU-hours."]}}